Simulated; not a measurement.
{"formula": "Yb(OH)2Cl", "space_group": "P2_1/m", "property": "altermagnetism and spin splitting", "method": {"name": "r²SCAN+rVV10", "program": "dft", "known_error": "Its classing of a given order agreed with a second analysis for all 137 antiferromagnets in our tests, so it is as sure as the calculated order and structure."}, "notes": ["The values leave out spin–orbit coupling.", "The remaining notes are on the crystal's structure and ground state.", "r²SCAN binds trivalent Yb too weakly, by about 0.6 eV for each Yb atom beyond its usual error, and divalent YbCl₂ by 0.4, in our tests against measurement. It also puts Yb's filled 4f levels too high, which narrows the gap of a compound of divalent Yb or closes it.", "Beside the open 4f shell of trivalent Ce, Eu or Yb, the gap in r²SCAN+rVV10 usually opens at the 4f levels, and was 4 to 8 times too narrow in our tests on five oxides.", "r²SCAN+rVV10 can choose the wrong magnetic order, or give one to a crystal that really has none."], "values": {"is_altermagnet": false, "largest_spin_moment_within_a_sphere_μB": 0.94}, "structure": {"cell": {"a": 6.097, "b": 3.532, "c": 6.545, "beta": 105.83}, "sites": [["Yb", "2e", 0.2162, 0.25, 0.3903], ["O", "2e", 0.0492, 0.25, 0.6628], ["O", "2e", 0.6062, 0.25, 0.4104], ["H", "2e", 0.1424, 0.25, 0.8087], ["H", "2e", 0.6257, 0.25, 0.2683], ["Cl", "2e", 0.7269, 0.25, 0.925]], "relaxed_in": "r²SCAN+rVV10", "starting_structure": "a measured one from the Crystallography Open Database"}, "ground_state": {"method": "r²SCAN+rVV10", "program": "dft", "energy_above_hull_meV_per_atom": 0, "magnetic_order": "antiferromagnetic"}, "notes_on_the_results": {"notes": ["In the calculated order, spins are parallel out to 3.53 Å, and opposed in all of the Yb–Yb pairs at 3.77 Å and in all at 3.80 Å. The real crystal's pattern can be another.", "It isn't an altermagnet, since an inversion takes one spin's atoms to the other's, which makes the two spins' bands the same at every k-point. None of the orders that were searched is one."]}}